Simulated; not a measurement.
{"formula": "Mg3AsN", "space_group": "Pm-3m", "property": "large polarons", "method": {"name": "r²SCAN, by Fröhlich's model and Feynman's solution of it, from the band masses, the Born charges and the vibrations at Γ", "program": "dft", "known_error": "In our tests on six simple semiconductors and halides, the electrons' coupling lay within 20% of the value that follows from measurements in five (listed by Devreese, arXiv:cond-mat/0004497) and was half of it in CuCl (whose measured phonon we took from memory), and holes, edges of d or f bands and compounds of Pb, Bi or Po weren't tested."}, "notes": ["Spin–orbit coupling is left out. Where an edge is made of the levels of As, other than s levels, it can change that carrier's mass severalfold, and the other values change with the mass.", "Masses are in electron masses, at the polar phonons' energy from each band edge, and α is the Fröhlich coupling. The model leaves out short-range forces, which can trap a carrier whatever its α.", "The remaining notes are on the crystal's structure and ground state.", "The gap in r²SCAN is typically 20 to 30% too narrow, by our tests."], "values": {"electron_frohlich_coupling": null, "electron_polaron_binding_meV": null, "electron_polaron_mass_m_e": null, "hole_frohlich_coupling": 1.05, "hole_polaron_binding_meV": 46, "hole_polaron_mass_m_e": 0.71, "mean_longitudinal_polar_phonon_meV": 43}, "structure": {"cell": {"a": 4.204}, "sites": [["Mg", "3c", 0, 0.5, 0.5], ["As", "1a", 0, 0, 0], ["N", "1b", 0.5, 0.5, 0.5]], "relaxed_in": "r²SCAN", "starting_structure": "a calculated one from the Materials Project"}, "ground_state": {"method": "r²SCAN", "program": "dft", "energy_above_hull_meV_per_atom": 0, "magnetic_order": "none"}, "notes_on_the_results": {"notes": ["ε∞ is 8.59 and ε₀ is 30.5, and 1/ε∞ − 1/ε₀, as a mean over directions, is 0.0836. The longitudinal polar modes that screen most lie between 26 and 78 meV.", "Electrons, at Γ: the conductivity mass is 0.33, and α uses ⟨√m⟩² = 0.35, over 2 bands. Summed over the polar modes, α is 0.90, and with a mean phonon of 43 meV the length √(ħ/2mω) is 15.8 Å. The polaron is bound by 39.6 meV, and its mass is 0.40. By direction and band, the masses run from about 0.18 to 1.0 or more, so one mass stands for them only roughly. None of these numbers for the electrons counts as a value, since in r²SCAN another valley at M, or a flat stretch of the band, lies within 0.05 eV of their edge, and the model leaves that out.", "Holes, at Γ: the conductivity mass is 0.59, and α uses ⟨√m⟩² = 0.48, over 3 bands. Summed over the polar modes, α is 1.05, and with a mean phonon of 43 meV the length √(ħ/2mω) is 13.6 Å. The polaron is bound by 46.3 meV, and its mass is 0.71. By direction and band, the masses run from about 0.11 to 1.0 or more, so one mass stands for them only roughly."]}, "run_times": {"this_property": ["r²SCAN DFPT Γ-point phonons, permittivity and Born charges with their ground state (5 atoms, 256 k-points, further k-points of its own for the field's response): 32 s on 4 vCPUs (Intel Xeon 6975P-C).", "r²SCAN single point with band energies, 4 runs (5 atoms, 128 k-points): from 4 s (bands at 9 k-points) to 6 s (bands at 6 k-points) on 4 vCPUs (Intel Xeon), summing to 19 s.", "Together these used 3.4 vCPU-minutes."]}}